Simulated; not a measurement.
{"formula": "LiPuIr", "space_group": "P4/nmm", "property": "magnetic ground state among collinear orders", "method": {"name": "r²SCAN", "program": "dft", "known_error": "On compounds of Ce, Yb and the actinides in our tests, it told rightly whether a magnet has a net moment or is an antiferromagnet in 29 of 41, and gave moments to 30 of 43 that have no magnetic order."}, "notes": ["The moments are spins alone, and a site's is that within a sphere whose radius is about 0.4 of its atom's shortest bond.", "The values with spin–orbit coupling rest on a further run, with no atom moved and the spins started along c. All the others leave it out. A small change in an actinide's spin doesn't show that the coupling matters little.", "A partly filled 5f shell has several states in r²SCAN, and a calculation can end in one that is up to 0.1 eV per atom above the lowest, with another gap and another ranking of the magnetic orders. In our tests, r²SCAN's volumes for metals with moments on plutonium ran from 6% too small to 10% too large.", "The moments on plutonium are the spins alone, without the orbital moment, which opposes the spin and is usually as large or larger. The real moments on plutonium, and their order, may be quite different, and in many such metals they vanish. With five 5f electrons plutonium's real moment is about 1 μB at most, and with six it is zero, so a larger spin here doesn't mean a larger real moment.", "The fillings of the 5f orbitals in these states weren't compared, so some of the difference between them may not be a coupling of the spins.", "DFT can miss strong correlation in the 5f bands of plutonium, so the real states at the Fermi level may be quite different.", "r²SCAN can give a metal moments that are too large, or that the real one lacks, and can choose the wrong order."], "caution": "Some of these results are doubtful; see the notes after them.", "values": {"magnetic_order": "antiferromagnetic", "kind_of_order_is_decided_in_this_method": true, "net_moment_μB_per_formula_unit": 0.0, "site_moments_μB": {"Pu": [4.56, -4.56, 4.46, -4.46], "Ir": [0.23, -0.23]}, "with_spin_orbit": {"sizes_of_spin_moments_μB": {"Pu": 4.25, "Ir": 0.2}}, "without_it_on_the_same_k_points": {"sizes_of_spin_moments_μB": {"Pu": 4.51, "Ir": 0.23}}, "list_of_orders_from_another_structure_or_filling": [{"order": "spins opposed in half of the Pu–Pu pairs at 3.67 Å, all at 3.89 Å and half at 5.85 Å", "energy_meV_per_magnetic_atom": -80}, {"order": "spins opposed in half of the Pu–Pu pairs at 3.67 Å, half at 3.89 Å and half at 5.85 Å", "energy_meV_per_magnetic_atom": -57}, {"order": "the ground state's order (spins opposed in all of the Pu–Pu pairs at 3.67 Å, none at 3.89 Å and all at 5.85 Å)", "energy_meV_per_magnetic_atom": -35}, {"order": "spins opposed in none of the Pu–Pu pairs at 3.67 Å, none at 3.89 Å and all at 5.85 Å", "energy_meV_per_magnetic_atom": -15.3}, {"order": "parallel spins", "energy_meV_per_magnetic_atom": 0}]}, "structure": {"origin_choice": 2, "cell": {"a": 3.892, "c": 7.567}, "sites": [["Li", "2a", 0.75, 0.25, 0], ["Pu", "2c", 0.25, 0.25, 0.3367], ["Ir", "2c", 0.25, 0.25, 0.7287]], "relaxed_in": "r²SCAN", "starting_structure": "a calculated one from the Alexandria database"}, "ground_state": {"method": "r²SCAN", "program": "dft", "energy_above_hull_meV_per_atom": 0}, "notes_on_the_results": {"notes": ["By their coarse meshes of k-points, the list's energies can be several meV off.", "The runs in the list of orders had another structure, spin state or filling of the orbitals than the ground state, so their energies don't measure the coupling of its spins.", "Spins are opposed in all of the Pu–Pu pairs at 3.70 Å and in none at 3.89 Å. The spins form alternating (001) layers, 2.5 to 5.1 Å apart.", "This is the lowest state found from seven collinear starts. The list's distances and energies, per Pu, are from rougher runs with fewer k-points, on the structure to which parallel spins first relaxed. With the two compared states relaxed and with the full k-points, this state lies 52 meV per Pu below parallel spins. The order that is lowest in the list ends 33 meV per Pu above this one. The list leaves out further states, from −5.4 up.", "Parallel spins gain 66 meV per Pu by a distortion that changes the crystal's symmetry, to which an opposed order led, and the comparison allows for that. Much of that gain may come from another filling of the f orbitals, and not from the atoms' moves.", "A distortion to a lower symmetry strains the crystal by up to 0.5% and shifts atoms by up to 0.08 Å, which is averaged out in the structure that is given."]}}